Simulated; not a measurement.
{"formula": "K2Np2HfSe6", "space_group": "C2/m", "property": "band gap", "method": {"name": "HSE06, without phonons or spin–orbit coupling", "program": "dft", "known_error": "We have no test on such magnets, and in our tests on four magnetic dioxides of actinides HSE06 missed the measured gap by 0.3 eV on average."}, "notes": ["The least direct gap is taken within one spin.", "HSE06 with spin–orbit coupling isn't set up here for magnets.", "Spin–orbit coupling, which is left out, splits a partly filled f shell, and may change this gap markedly.", "Coordinates of k are in the reciprocal axes of the conventional cell.", "The remaining notes are on the crystal's structure and ground state.", "A partly filled 5f shell has several states in r²SCAN, and a calculation can end in one that is up to 0.1 eV per atom above the lowest, with another gap and another ranking of the magnetic orders.", "The ground state's moments on neptunium are the spins alone, without the orbital moments that spin–orbit coupling brings. The real moments on neptunium, and their order, may be quite different, or they may vanish.", "r²SCAN puts the filled 5f levels of neptunium too high and the empty ones too low, so the real gap may be much wider than r²SCAN's.", "r²SCAN+rVV10 can choose the wrong magnetic order, or give one to a crystal that really has none."], "caution": "The crystal's structure or ground state is in some doubt; see the notes after the results.", "structure": {"cell": {"a": 7.201, "b": 12.31, "c": 8.02, "beta": 107.92}, "sites": [["K", "4g", 0, 0.1726, 0], ["Np", "4h", 0, 0.3337, 0.5], ["Hf", "2c", 0, 0, 0.5], ["Se", "4i", 0.2371, 0, 0.2972], ["Se", "8j", 0.226, 0.1546, 0.704]], "relaxed_in": "r²SCAN+rVV10", "starting_structure": "a calculated one from the Alexandria database"}, "values": {"band_gap_eV": 1.2, "gap_type": "indirect", "valence_top_at": "Γ", "conduction_bottom_at": "zone-boundary point k = (0, 1, 0)", "least_direct_gap_eV": 1.65, "least_direct_gap_at": "zone-boundary point k = (0, 1, 0)", "band_gap_with_spin_orbit_eV": null}, "ground_state": {"method": "r²SCAN+rVV10", "program": "dft", "energy_above_hull_meV_per_atom": 21, "band_gap_eV": 0.51, "band_gap_with_spin_orbit_eV": 0.36, "magnetic_order": "ferromagnetic"}, "notes_on_the_results": {"notes": ["Both edges belong to the majority spin.", "The remaining notes are on the crystal's structure and ground state.", "The gap depends on the magnetic order: on the k-points of the final runs in r²SCAN+rVV10, an order with opposed spins at +1.4 meV per Np has a gap about 0.4 eV wider than the given order's."]}, "run_times": {"this_property": ["HSE06 single point with band energies, 2 runs (11 atoms, 3×3×3 k-mesh, bands at 9 k-points, spin-polarised): 7.0 to 19 min each on 16 vCPUs (Intel Xeon).", "PBEsol+U single point, 2 runs (11 atoms, 8 k-points, spin-polarised): 22 s to 2.6 min each on 4 vCPUs (Intel Xeon).", "PBEsol+U search for the lowest filling of the orbitals (11 atoms, 8 k-points, spin-polarised, light settings): 37 s on 4 vCPUs (Intel Xeon).", "Together these used 7.2 vCPU-hours."]}}